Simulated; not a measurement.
{"formula": "Fr2NpBr6", "space_group": "Fm-3m", "property": "orbital make-up of the electronic states", "method": {"name": "r²SCAN+U (U = 1 eV on Np), with Löwdin's projections of the states", "program": "dft", "known_error": "We haven't tested it with a U on an f shell, and without a U another choice of orbitals often changes a share by 10 to 60% of itself, and typically moves a centre by 0.1 eV, or by 0.3 for an early metal's d and 0.7 for a metal's p."}, "notes": ["The DFT code projects the states on free atoms' orbitals, made orthogonal by Löwdin's method, and our own script averages over energy, so counts and shares are approximate.", "A shell's centre is the mean energy of the middle 80% of its filled states, over all its element's atoms, and its marks are the means around their 10% and 90% points. Its count includes its share of the bonds, so a formally empty shell has one too.", "Energies are from the valence-band top, and states are counted down to −12 eV, or −17 for Np 6d and Br 4p. A shell may have gaps between its marks, so its centre is a mean and needn't be a level. Weight in a distant band can pull a mark far out, and the centre too.", "The U lowers the filled states of the shell that it acts on and raises the empty ones, so these figures depend on its size.", "In reality the 5f states of Np are much changed by spin–orbit coupling and by correlation, which are left out, so their figures are only a rough guide.", "The shares of the highest filled and the lowest empty state are means over any states that are degenerate with them. Those within 0.3 eV can differ, since a flatter band nearby can outweigh that state.", "The rest of the states lies in shells that aren't named, such as most elements' outer s, or in no orbital, as between the atoms. Most metals' empty p shells aren't projected on, so their neighbours' counts and shares take in part of that weight.", "The d shell of Np is wide enough to take in part of the neighbours' states, so its weight in the filled states can be too high.", "These states are calculated without spin–orbit coupling, which would split Br 4p.", "The remaining notes are on the crystal's structure and ground state.", "Nearly all the compounds of Fr from which the hull is built are copies of like elements' compounds, so a missing competing phase is likelier than usual.", "The ground state's moments on neptunium are the spins alone, without the orbital moments that spin–orbit coupling brings. The real moments on neptunium, and their order, may be quite different, or they may vanish.", "With spin–orbit coupling a gap in r²SCAN+U is usually too narrow, so it needn't be nearer the real one than the gap without.", "r²SCAN+U can choose the wrong magnetic order, or give one to a crystal that really has none."], "caution": "The crystal's structure or ground state is in some doubt; see the notes after the results.", "structure": {"cell": {"a": 11.304}, "sites": [["Fr", "8c", 0.25, 0.25, 0.25], ["Np", "4a", 0, 0, 0], ["Br", "24e", 0.2452, 0, 0]], "relaxed_in": "r²SCAN+U (U = 1 eV on Np)", "starting_structure": "a guess, made by putting other elements into another crystal's structure, with its cell estimated from like compounds, by learned potentials and a fit to DFT's volumes"}, "values": {"filled_shells": {"Np 6d": {"electrons_per_atom": 2.3, "centre_eV": null, "lower_mark_eV": null, "upper_mark_eV": -1.4}, "Np 5f": {"electrons_per_atom": 3.8, "centre_eV": -0.75, "lower_mark_eV": -1.4, "upper_mark_eV": -0.1}, "Br 4p": {"electrons_per_atom": 5.4, "centre_eV": -1.1, "lower_mark_eV": -2.1, "upper_mark_eV": -0.3}}, "shares_within_0.3_eV_of_the_valence_band_top_percent": {"Br 4p": 74, "Np 5f": 26, "the rest": 1}, "shares_within_0.3_eV_of_the_conduction_band_bottom_percent": {"Np 5f": 83, "Br 4p": 15, "the rest": 1}, "shares_of_the_highest_filled_state_percent": {"Br 4p": 59, "Np 5f": 40, "the rest": 1}, "shares_of_the_lowest_empty_state_percent": {"Np 5f": 86, "Br 4p": 12, "the rest": 2}}, "ground_state": {"method": "r²SCAN+U", "program": "dft", "energy_above_hull_meV_per_atom": 0, "magnetic_order": "antiferromagnetic", "kind_of_order_is_decided_in_this_method": false}, "notes_on_the_results": {"notes": ["Part of Np 6d lies far down, among the s bands, which pull its lower mark down to −13.4 eV, and can pull its centre too, which comes out at −3.46 eV, so neither is given as a value.", "The remaining notes are on the crystal's structure and ground state.", "The magnetic order is undecided, since the lowest states are too close to rank with confidence. The spins lie 8.0 Å or more apart and hardly couple, so they would be paramagnetic at all but the lowest temperatures.", "The gap depends on the order: in r²SCAN+U and on the same k-points, another state, with a net moment of 3.0 μB per formula unit, has a gap that is 0.12 eV narrower.", "The electrons with a U may settle in several states, and this is the lowest that a search found in this cell."]}, "run_times": {"this_property": ["r²SCAN+U single point with density of states (18 atoms, 48 k-points, 245-point k-mesh for the density of states, spin-polarised): 45 s on 16 vCPUs (Intel Xeon)."]}}